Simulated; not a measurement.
{"subject": "GaP with Te on 6.25% of the P sites (1.5×10²¹ cm⁻³)", "series": ["Dopants on 6.25% of the P sites of GaP (1.5×10²¹ cm⁻³)", "Te on P in GaP"], "host": {"name": "GaP", "space_group": "F-43m", "conventional_vectors_ang": {"a": [5.452, 0.0, 0.0], "b": [0.0, 5.452, 0.0], "c": [0.0, 0.0, 5.452]}, "about": "Its lattice was relaxed beforehand in our DFT code, with r²SCAN.", "conduction_edge_at": "0.86 of the way from Γ to X", "valence_edge_at": "Γ"}, "cell": {"about": "One neutral dopant in a periodic cell with the undoped lattice, so the dopants form an ordered array, all of them substitutional, with no pairs, clusters or compensating defects. It doesn't show whether so much can be dissolved, or how much of it would be active in a real sample. In particular, one neutral dopant can't form a negative DX centre by taking another's electron.", "formula": "Ga16P15Te", "nearest_dopants_apart_ang": 9.4, "vectors_ang": [[-5.452, 5.452, 5.452], [5.452, -5.452, 5.452], [5.452, 5.452, -5.452]]}, "structure": {"method": "r²SCAN in VASP 6.6.1 (our patched build), on a k-mesh of 3×3×3, through Γ, with our own optimiser. PBEsol first relaxed 6 starts with no symmetry in a cell of 64 atoms: the dopant on its site, with its neighbours moved out or in, with a bond broken in either of two ways, and shaken. r²SCAN then relaxed the lowest few there, each with the symmetry that it nearly had, and the best once more with no symmetry and a bond stretched. The lowest, and up to three others that might be lower at this concentration, were then relaxed in this cell. A form with less symmetry is taken only if it's lower by about 0.03 eV. In r²SCAN, a dopant whose valence differs from the replaced atom's began with a moment, and unless one is given lost it, or was lower without it. A hybrid's own relaxation, which wasn't run, might trap a carrier that this leaves free.", "site": "P site, beside 4 Ga", "point_group": "-43m", "keeps_the_site's_symmetry": true, "dopant's_move_ang": 0.0, "bonds_ang": ["Ga 2.642", "Ga 2.642", "Ga 2.642", "Ga 2.642"], "the_replaced_atom's_bonds_ang": ["Ga 2.361", "Ga 2.361", "Ga 2.361", "Ga 2.361"], "atoms_near_the_dopant_ang": ["Te 0.000 0.000 0.000", "Ga 1.525 1.525 -1.525", "Ga 1.525 -1.525 1.525", "Ga -1.525 1.525 1.525", "Ga -1.525 -1.525 -1.525", "P -0.013 -2.758 2.758", "P -0.013 2.758 -2.758", "P -2.758 -0.013 2.758", "P 2.758 2.758 0.013", "P 2.758 0.013 2.758", "P -2.758 2.758 -0.013", "P 0.013 2.758 2.758", "P 0.013 -2.758 -2.758", "P 2.758 -0.013 -2.758", "P 2.758 -2.758 -0.013", "P -2.758 0.013 -2.758", "P -2.758 -2.758 0.013"]}, "lattice_strain": {"method": "r²SCAN in VASP 6.6.1 (our patched build): the doped cell's stress, less the undoped cell's and corrected for the plane waves' cutoff and the forces left on its atoms, over the host's stiffness. This is the strain that would free the cell, to first order, averaged over the dopant's orientations. It includes the free carriers' own effect. The bands below are at the undoped lattice, and the gap's further change is the undoped host's under this strain, in r²SCAN.", "known_error": "Against measured lattices, for 17 dopants in Si, Ge, diamond, GaAs, GaSb and two oxides, the median error in the strain over the dopants' density was 0.25 Å³, or 9%, with every sign right, which passed our check. In those oxides, Nb's in SrTiO₃ was 1% too large, and Sn's in In₂O₃ 37% too small. It has no layered host. ", "mean_linear_strain_percent": 0.749, "linear_strain_over_the_dopants'_density_ang3": 4.86, "gap's_further_change_eV": 0.038}, "bands": {"method": "Each method is a self-consistent run in VASP 6.6.1 (our patched build) on the structure above, with a Gaussian smearing of 0.08 eV and no spin–orbit coupling. Our own script unfolds its orbitals by projecting them on the host's Bloch states. A doped cell's band edge is where most of the weight of the host's edge state has gone, so the dopant's own states may lie in the gap beyond it. Where the dopant splits degenerate states, an edge or valley is the mean of those that fold onto one k-point of the cell. Changes are from the same cell with no dopant, and an edge's own shift is against the mean potential at the cores of the host's atoms beyond the dopant's neighbours. A share on an atom is that of the weight within all the atoms' spheres. Carriers count as free where over half of their orbital (or 35%, if that gives a whole number of them) lies on the host's few states nearest the edge, or nearly all on its nearest dozen, and the edge itself holds some. Two filled orbitals that share one such state evenly count as one. The plane waves reach 430 eV, with the PAW files Ga_d_GW, P_GW and Te_GW. The undoped host's Fermi surface for that many carriers comes from fine k-meshes of its primitive cell, in the same method, at 0 K, and gives the rigid bands' values. The unfolded band's shift and slope at 4 pairs of k-points then give the values with the dopant, and those with the same carriers in a uniform background in its place. Those points lie away from the array's Bragg planes, on HSE06's surface for the nearest of 0.5, 1, 2 or 3 carriers in the cell. An ordered array also slows an orbital just by mixing in the host's states that it folds nearby, as a random alloy wouldn't. So the slope is divided by that which the same mixture of up to 14 of the nearest would have in the rigid bands. The Fermi level and the edges keep the array's repulsion between those states, except among nearly level ones, whose mean is taken. The optical mass is ne²/ε₀ωp², with ωp unscreened, so a measured plasma edge lies lower by about √ε∞. It has no enhancement by phonons. None of these functionals has the carriers' dynamical screening, which narrows a real doped crystal's gap, and only the hybrid has part of their exchange. The array folds host states near the conduction edge onto each other, and the dopant's self-consistent potential mixes them. The scattering potential is the root-mean-square matrix element between those that first become nearly level, about 0.03 eV from the edge and 1.15 Å⁻¹ apart, times the cell's volume. Where a second band is nearly level at the same wavevector, the mean includes the element with it too, which may be zero by symmetry. In the Born approximation the rate of scattering between them goes as its square. It isn't a mobility, and says nothing of scattering between other states. It's left out where the dopant mixes them strongly with further levels.", "known_error": "The masses missed our check against measured plasma energies: for 10 pairs of host and dopant, HSE06's median error was 32%, and the meta-GGAs' 19 to 34%. In HSE06, Mo in In₂O₃ got no mass, and counts as a miss. P in Ge was within 1%, Sn in In₂O₃ about 10% too light, C in GaAs 45% too heavy, and Nb in SrTiO₃ 65% too light. Two labs' masses for Al in ZnO themselves differ by a factor of 1.8. The rise of the absorption edge, or of the Fermi level over the valence edge, missed our check: for 10 donors in oxides and GaN, HSE06's was always above the measured one, by a median of 0.24 eV, or 82%, and the meta-GGAs' by 0.23 to 0.29 eV. It had the right order in 39 of the 41 pairs of one lab's samples that differ by over 0.05 eV. The gap's narrowing by carriers missed our check: for Si in β-Ga₂O₃ and Zn in GaAs, HSE06 gave only about 12% of that inferred from measurements, and the meta-GGAs about 5%. In our tests on F in ZnO and Al in Si, a cutoff of 620 eV with finer grids moved the meta-GGAs' change of gap, Fermi level and mass by at most 1%. For Al in 54 atoms of Si, a finer k-mesh moved HSE06's by 3%, 1% and under 1%. The array's shape matters. For 147 dopants in two shapes of cell, scaled to one concentration, r²SCAN's change of gap differed by a median of 0.012 eV (28% of it), and for one in ten by over 0.04 eV, or more than its own size. Between two shapes of cell, for 120 donors and acceptors in r²SCAN, the dopant's effect on the Fermi level differed by a median of 0.006 eV (2% of its depth), and for one in ten by over 0.04 eV (9%). Its effect on the mass differed by under 4% of the mass for nine in ten. ", "HSE06, a screened hybrid": {"k_mesh": "2×2×2, shifted off Γ", "spin": "It was run without spin.", "outcome": "Each dopant gives 1 free electron to the host's conduction band, or 1.5×10²¹ cm⁻³.", "undoped_gap_eV": 2.263, "gap_change_eV": -0.171, "conduction_edge": {"shift_eV": -0.222, "weight_kept_percent": 75, "on_the_dopant_percent": 4.8, "split_between": [{"shift_eV": -0.222, "weight_percent": 75}, {"shift_eV": 0.183, "weight_percent": 23}]}, "valence_edge": {"shift_eV": -0.05, "weight_kept_percent": 99, "on_the_dopant_percent": 7.3}, "next_valleys": [{"band": "conduction", "at": "L", "from_the_edge_when_undoped_eV": 0.238, "change_eV": 0.149}, {"band": "conduction", "at": "Γ", "from_the_edge_when_undoped_eV": 0.505, "change_eV": 0.245}], "free_electrons": {"with_the_dopant": {"fermi_level_above_the_conduction_edge_eV": 0.436, "fermi_level_above_the_valence_edge_eV": 2.528, "optical_mass_in_electron_masses": 0.397, "unscreened_plasma_energy_eV": 2.31}, "undoped_in_a_uniform_background": {"gap_change_eV": -0.061, "fermi_level_above_the_conduction_edge_eV": 0.354, "optical_mass_in_electron_masses": 0.403, "unscreened_plasma_energy_eV": 2.3}, "undoped_with_rigid_bands": {"fermi_level_above_the_conduction_edge_eV": 0.336, "optical_mass_in_electron_masses": 0.409, "unscreened_plasma_energy_eV": 2.28, "states_at_the_fermi_level_per_eV_cm3": 8.9e+21}}, "band_at_the_fermi_surface": {"slope_over_the_undoped_band's": 1.03, "at_each_pair_of_k_points": [1.01, 1.04, 1.03, 1.03], "with_only_the_seven_nearest_put_down_to_the_array": 1.02, "with_the_array's_own_slowing": 0.99, "weight_kept_percent": 94, "on_the_dopant_percent": 3.6, "mostly_in_its_shell": "p", "on_the_replaced_atom_when_undoped_percent": 2.4}, "scattering_potential_for_electrons_eV_ang3": 100.0}, "r²SCAN, a meta-GGA": {"k_mesh": "6×6×6, shifted off Γ", "spin": "It was run without spin.", "outcome": "Each dopant gives 1 free electron to the host's conduction band, or 1.5×10²¹ cm⁻³.", "undoped_gap_eV": 1.848, "gap_change_eV": -0.1, "conduction_edge": {"shift_eV": -0.155, "weight_kept_percent": 82, "on_the_dopant_percent": 4.6, "split_between": [{"shift_eV": -0.155, "weight_percent": 82}, {"shift_eV": 0.211, "weight_percent": 15}]}, "valence_edge": {"shift_eV": -0.055, "weight_kept_percent": 99, "on_the_dopant_percent": 7.1}, "next_valleys": [{"band": "conduction", "at": "L", "from_the_edge_when_undoped_eV": 0.186, "change_eV": 0.089}, {"band": "conduction", "at": "Γ", "from_the_edge_when_undoped_eV": 0.485, "change_eV": 0.179}], "free_electrons": {"with_the_dopant": {"fermi_level_above_the_conduction_edge_eV": 0.374, "fermi_level_above_the_valence_edge_eV": 2.122, "optical_mass_in_electron_masses": 0.394, "unscreened_plasma_energy_eV": 2.32}, "undoped_in_a_uniform_background": {"gap_change_eV": -0.019, "fermi_level_above_the_conduction_edge_eV": 0.313, "optical_mass_in_electron_masses": 0.399, "unscreened_plasma_energy_eV": 2.31}, "undoped_with_rigid_bands": {"fermi_level_above_the_conduction_edge_eV": 0.309, "optical_mass_in_electron_masses": 0.4, "unscreened_plasma_energy_eV": 2.31, "states_at_the_fermi_level_per_eV_cm3": 9.7e+21}, "rigid_bands'_change_with_spin_orbit_coupling": {"fermi_level's_depth_eV": 0.0, "optical_mass_percent": 0}}, "band_at_the_fermi_surface": {"slope_over_the_undoped_band's": 1.01, "at_each_pair_of_k_points": [1.01, 1.02, 1.02, 1.02], "with_only_the_seven_nearest_put_down_to_the_array": 1.01, "with_the_array's_own_slowing": 0.98, "weight_kept_percent": 95, "on_the_dopant_percent": 3.5, "mostly_in_its_shell": "p", "on_the_replaced_atom_when_undoped_percent": 2.5}, "scattering_potential_for_electrons_eV_ang3": 93.0}, "TASK, a meta-GGA made for band gaps": {"k_mesh": "6×6×6, shifted off Γ", "spin": "It was run without spin.", "outcome": "Each dopant gives 1 free electron to the host's conduction band, or 1.5×10²¹ cm⁻³.", "undoped_gap_eV": 2.369, "gap_change_eV": -0.145, "conduction_edge": {"shift_eV": -0.204, "weight_kept_percent": 83, "on_the_dopant_percent": 4.5, "split_between": [{"shift_eV": -0.204, "weight_percent": 81}, {"shift_eV": 0.173, "weight_percent": 11}]}, "valence_edge": {"shift_eV": -0.059, "weight_kept_percent": 99, "on_the_dopant_percent": 7.0}, "next_valleys": [{"band": "conduction", "at": "L", "from_the_edge_when_undoped_eV": 0.239, "change_eV": 0.093}, {"band": "conduction", "at": "Γ", "from_the_edge_when_undoped_eV": 0.808, "change_eV": 0.179}], "free_electrons": {"with_the_dopant": {"fermi_level_above_the_conduction_edge_eV": 0.396, "fermi_level_above_the_valence_edge_eV": 2.62, "optical_mass_in_electron_masses": 0.387, "unscreened_plasma_energy_eV": 2.35}, "undoped_in_a_uniform_background": {"gap_change_eV": -0.051, "fermi_level_above_the_conduction_edge_eV": 0.33, "optical_mass_in_electron_masses": 0.393, "unscreened_plasma_energy_eV": 2.33}, "undoped_with_rigid_bands": {"fermi_level_above_the_conduction_edge_eV": 0.314, "optical_mass_in_electron_masses": 0.396, "unscreened_plasma_energy_eV": 2.32, "states_at_the_fermi_level_per_eV_cm3": 9.7e+21}}, "band_at_the_fermi_surface": {"slope_over_the_undoped_band's": 1.02, "at_each_pair_of_k_points": [1.02, 1.03, 1.03, 1.03], "with_only_the_seven_nearest_put_down_to_the_array": 1.01, "with_the_array's_own_slowing": 0.98, "weight_kept_percent": 93, "on_the_dopant_percent": 3.2, "mostly_in_its_shell": "p", "on_the_replaced_atom_when_undoped_percent": 2.5}, "scattering_potential_for_electrons_eV_ang3": 120.0}, "LAK, a meta-GGA made for gaps and bonding": {"k_mesh": "6×6×6, shifted off Γ", "spin": "It was run without spin.", "outcome": "Each dopant gives 1 free electron to the host's conduction band, or 1.5×10²¹ cm⁻³.", "undoped_gap_eV": 2.241, "gap_change_eV": -0.097, "conduction_edge": {"shift_eV": -0.145, "weight_kept_percent": 84, "on_the_dopant_percent": 4.8, "split_between": [{"shift_eV": -0.145, "weight_percent": 84}, {"shift_eV": 0.212, "weight_percent": 12}]}, "valence_edge": {"shift_eV": -0.048, "weight_kept_percent": 98, "on_the_dopant_percent": 7.2}, "next_valleys": [{"band": "conduction", "at": "L", "from_the_edge_when_undoped_eV": 0.234, "change_eV": 0.072}, {"band": "conduction", "at": "Γ", "from_the_edge_when_undoped_eV": 0.657, "change_eV": 0.159}], "free_electrons": {"with_the_dopant": {"fermi_level_above_the_conduction_edge_eV": 0.361, "fermi_level_above_the_valence_edge_eV": 2.505, "optical_mass_in_electron_masses": 0.424, "unscreened_plasma_energy_eV": 2.24}, "undoped_in_a_uniform_background": {"gap_change_eV": -0.001, "fermi_level_above_the_conduction_edge_eV": 0.306, "optical_mass_in_electron_masses": 0.429, "unscreened_plasma_energy_eV": 2.23}, "undoped_with_rigid_bands": {"fermi_level_above_the_conduction_edge_eV": 0.308, "optical_mass_in_electron_masses": 0.429, "unscreened_plasma_energy_eV": 2.23, "states_at_the_fermi_level_per_eV_cm3": 9.9e+21}}, "band_at_the_fermi_surface": {"slope_over_the_undoped_band's": 1.01, "at_each_pair_of_k_points": [1.01, 1.02, 1.01, 1.01], "with_only_the_seven_nearest_put_down_to_the_array": 1.0, "with_the_array's_own_slowing": 0.98, "weight_kept_percent": 95, "on_the_dopant_percent": 3.6, "mostly_in_its_shell": "d", "on_the_replaced_atom_when_undoped_percent": 2.5}, "scattering_potential_for_electrons_eV_ang3": 90.0}, "agreement": "The methods agree on the number of free carriers. At the undoped lattice the gap narrows in HSE06, r²SCAN, TASK and LAK. Against the rigid bands', the optical mass changes by no more than 8% in HSE06, r²SCAN, TASK and LAK."}, "run_times": ["PBEsol relaxation of a doped cell in VASP, 6 runs (64 atoms): 168 to 410 s each on 8 vCPUs (AMD EPYC, Intel Xeon).", "r²SCAN relaxation of a doped cell in VASP, 2 runs (64 atoms): 1,021 to 4,804 s each on 32 vCPUs (AMD EPYC, Intel Xeon).", "r²SCAN relaxation of a doped cell in VASP (32 atoms): 805 s on 8 vCPUs (Intel Xeon).", "r²SCAN bands of the doped cell in VASP (32 atoms): 580 s on 16 vCPUs (Intel Xeon).", "r²SCAN stress of the doped cell in VASP (32 atoms): 471 s on 16 vCPUs (AMD EPYC).", "r²SCAN stress of the undoped cell in VASP (32 atoms): 496 s on 16 vCPUs (AMD EPYC).", "r²SCAN bands of the undoped cell in VASP (32 atoms): 999 s on 16 vCPUs (Intel Xeon).", "r²SCAN bands of the undoped cell with carriers in a uniform background in VASP (32 atoms): 832 s on 16 vCPUs (Intel Xeon).", "TASK bands of the doped cell in VASP (32 atoms): 600 s on 16 vCPUs (AMD EPYC).", "TASK bands of the undoped cell in VASP (32 atoms): 582 s on 16 vCPUs (Intel Xeon).", "TASK bands of the undoped cell with carriers in a uniform background in VASP (32 atoms): 576 s on 16 vCPUs (Intel Xeon).", "LAK bands of the doped cell in VASP (32 atoms): 524 s on 16 vCPUs (AMD EPYC).", "LAK bands of the undoped cell in VASP (32 atoms): 615 s on 16 vCPUs (AMD EPYC).", "LAK bands of the undoped cell with carriers in a uniform background in VASP (32 atoms): 729 s on 16 vCPUs (AMD EPYC).", "HSE06 bands of the doped cell in VASP (32 atoms): 3,024 s on 32 vCPUs (Intel Xeon).", "HSE06 bands of the undoped cell in VASP (32 atoms): 2,128 s on 32 vCPUs (Intel Xeon).", "HSE06 bands of the undoped cell with carriers in a uniform background in VASP (32 atoms): 1,823 s on 32 vCPUs (Intel Xeon)."]}